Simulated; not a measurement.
{"formula": "Ca2B8O13(OH)2", "space_group": "P-1", "property": "band gap under pressure", "method": {"name": "r²SCAN, from cells of slightly less and more volume with the shape and atoms relaxed, at 0 K", "program": "dft", "known_error": "In our tests of r²SCAN on nine mostly stiff crystals without moments, the gap's dE/d ln V was on average 1.0 eV from the measured one and its dE/dP 7 meV per GPa, though a soft crystal's error per GPa can be many times that."}, "notes": ["The remaining notes are on the crystal's structure and ground state.", "The gap in r²SCAN is typically 20 to 30% too narrow, by our tests."], "caution": "Some of these results are doubtful; see the notes after them.", "structure": {"cell": {"a": 6.419, "b": 9.333, "c": 10.029, "alpha": 116.96, "beta": 90.79, "gamma": 99.08}, "sites": [["Ca", "2i", 0.0137, 0.176, 0.2196], ["Ca", "2i", 0.3262, 0.1833, 0.6699], ["H", "2i", 0.3265, 0.1421, 1.0036], ["H", "2i", 0.3393, 0.3616, 0.9911], ["B", "2i", 0.0682, 0.1921, 0.9218], ["B", "2i", 0.0811, 0.4036, 0.6272], ["B", "2i", 0.2286, 0.8278, 0.472], ["B", "2i", 0.247, 0.9411, 0.2798], ["B", "2i", 0.2653, 0.532, 0.3437], ["B", "2i", 0.2887, 0.7395, 0.0212], ["B", "2i", 0.4206, 0.6097, 0.7604], ["B", "2i", 0.4399, 0.8419, 0.6886], ["O", "2i", 0.0015, 0.2398, 0.5529], ["O", "2i", 0.0262, 0.9179, 0.2297], ["O", "2i", 0.0496, 0.4846, 0.3495], ["O", "2i", 0.0926, 0.7464, 0.9722], ["O", "2i", 0.1767, 0.0957, 0.9798], ["O", "2i", 0.2202, 0.3207, 0.9146], ["O", "2i", 0.2795, 0.9533, 0.4274], ["O", "2i", 0.2879, 0.4469, 0.6781], ["O", "2i", 0.2991, 0.908, 0.6356], ["O", "2i", 0.3387, 0.7236, 0.721], ["O", "2i", 0.3479, 0.1022, 0.2863], ["O", "2i", 0.3504, 0.6926, 0.3938], ["O", "2i", 0.3555, 0.8119, 0.1718], ["O", "2i", 0.3626, 0.4024, 0.2808], ["O", "2i", 0.4313, 0.6687, 0.923]], "relaxed_in": "r²SCAN", "starting_structure": "a measured one from the Crystallography Open Database"}, "values": {"gap_slope_with_pressure_meV_per_GPa": null, "gap_slope_with_log_volume_eV": null, "least_direct_gap_slope_with_log_volume_eV": null, "hydrostatic_bulk_modulus_GPa": null}, "ground_state": {"method": "r²SCAN", "program": "dft", "energy_above_hull_meV_per_atom": 0, "band_gap_eV": 6.2, "magnetic_order": "none"}, "notes_on_the_results": {"notes": ["Under pressure the structure rearranges, with atoms moving by up to 0.13 Å, so the numbers that follow may be far off, and don't count as results. With 2% less and more volume (steps of 0.02 in ln V), and the shape and atoms relaxed, the pressure changes by +1.14 and −1.02 GPa, which is a bulk modulus of 54.0 GPa. Each 1% of volume changes a by 0.11%, b by 0.26% and c by 0.54%, and the angles too. The r²SCAN gap changes by +108 meV when squeezed and by −102 meV when stretched, so dE/d ln V is −5.25 eV and dE/dP is 97.3 meV per GPa. The least direct gap changes by +125 meV when squeezed and by −123 meV when stretched, so its dE/d ln V is −6.18 eV and its dE/dP is 114.5 meV per GPa."]}, "run_times": {"this_property": ["r²SCAN relaxation in a fixed cell, 11 runs (54 atoms, 80 k-points): from 62 s (4 steps) to 2.0 min (7 steps) on 16 vCPUs, summing to 15 min.", "r²SCAN single point with band energies, 3 runs (54 atoms, 24 k-points, bands at 80 k-points): 30 to 34 s each on 16 vCPUs, summing to 97 s.", "Together these used 4.5 vCPU-hours."]}}